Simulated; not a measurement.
{"material": "amorphous Mg₂Nb₂O₇ on GaAs", "family": "amorphous insulators on silicon, germanium and other cubic channels", "design": {"channel": "GaAs", "host": "Nb", "guest": "Mg", "share": 0.5, "nitrogen": 0}, "what": "one cell of amorphous Mg₂Nb₂O₇", "formula": "Mg20Nb20O70", "method": "Quenched from the melt with the learned potential PET-MAD, which also gave the vibrations, and relaxed with its cell in r²SCAN (our DFT code). The gap with vibrations is from one snapshot, so its difference from the gap at rest is noisy. A gap is at Γ. It passes over one filled level for every 20 anions, and up to as many empty ones that are spread over fewer than ten atoms. The number of empty levels that are passed over is 0 in r²SCAN, 0 in HSE06, and in dielectric-dependent PBE0 0 at rest and 1 in the snapshot. So those four gaps may not all end on the same level. With no empty level passed over in each, and the same filled ones, the gaps would be 3.70, 4.79, 5.95 and 5.51 eV. Our DFT code is version 0.2.0, and VASP is version 6.6.1, in our patched build r10. PET-MAD gives forces in two ways, as the gradient of its energy and by a quicker direct prediction, which needn't agree with it. This cell was quenched with the gradient, and the glasses in the method's own check against measurements with the direct forces. The optical permittivity is from r²SCAN in VASP.", "check_against_measurements": {"summary": "This method failed its check, against internal photoemission from one group on 12 channels and photoemission from seven groups on silicon. Between channels, a change in the insulator's conduction edge over the channel's valence edge was 0.68 eV off (root mean square), where 0.5 was allowed and predicting no change gives 0.70. A change of insulator was 0.69 eV off for electrons, against 0.64, and 0.87 for holes, against 0.92. Without silica, both were about twice as far off as predicting no change. Against internal photoemission, the conduction edges of insulators other than silica lay 0.5 eV too low on silicon, on average, and 0.5 eV too high on germanium. Barriers for holes were 0.7 eV too high on average, and Al₂O₃'s and HfO₂'s on silicon 0.9 to 2.3 eV too high. Nine of the alloy channels weren't compared, SiGe among them. The channel's gap, which the barrier for electrons subtracts, is unchecked, as are the density, the permittivity and the bonds.", "properties": {}}, "caveats": ["By our own rule, a cell is partly crystallised if its cations' strongest Bragg peak is over half a perfect crystal's. Glassy ones have 0.15 to 0.4 of it, and some lie between.", "The hybrid's gaps of these glasses can miss those of real films by about 2 eV either way. Silica's is 9.9 eV against a measured 8.9 (Afanas'ev and Stesmans, 2000)."], "quench_ps": 14.4, "partly_crystallised": false, "density_g_cm3": 3.738, "optical_permittivity_zz": 3.418, "gap_ev": {"r2scan": 3.699, "hse06": 4.789, "dielectric_dependent_pbe0": 5.954, "dielectric_dependent_pbe0_with_vibrations": 5.803}, "cations": {"Mg": {"anions_around": 4.8, "median_bond_angstrom": 2.028}, "Nb": {"anions_around": 5.3, "median_bond_angstrom": 1.922}}, "largest_force_left_ev_angstrom": 0.043, "structure_from_learned_potential": {"lattice_angstrom": [[11.587, 0.0, 0.0], [0.0, 11.587, 0.0], [0.0, 0.0, 11.587]], "sites_fractional": [["O", 0.4018, 0.2364, 0.3507], ["O", 0.64, 0.4873, 0.1765], ["O", 0.511, 0.2336, 0.9054], ["O", 0.4549, 0.9452, 0.7232], ["O", 0.9964, 0.7601, 0.0944], ["Mg", 0.2828, 0.9116, 0.3389], ["O", 0.0231, 0.6672, 0.38], ["O", 0.7938, 0.1199, 0.0207], ["O", 0.7911, 0.7109, 0.2271], ["Nb", 0.7448, 0.8619, 0.2117], ["O", 0.5909, 0.4673, 0.9172], ["Mg", 0.2284, 0.9564, 0.8762], ["O", 0.4499, 0.9876, 0.3385], ["O", 0.0171, 0.6871, 0.842], ["Mg", 0.0606, 0.6578, 0.2163], ["O", 0.5538, 0.7145, 0.8497], ["Mg", 0.291, 0.402, 0.3773], ["Nb", 0.1553, 0.1837, 0.1892], ["Mg", 0.3996, 0.7657, 0.7853], ["Nb", 0.918, 0.2409, 0.4619], ["Mg", 0.6727, 0.205, 0.6316], ["O", 0.533, 0.674, 0.3242], ["O", 0.9932, 0.2674, 0.1314], ["Mg", 0.8165, 0.4604, 0.6619], ["O", 0.4258, 0.0486, 0.0851], ["O", 0.3807, 0.6709, 0.63], ["O", 0.1593, 0.5066, 0.7181], ["O", 0.1176, 0.4801, 0.0034], ["O", 0.8481, 0.1824, 0.3265], ["O", 0.1859, 0.307, 0.2778], ["O", 0.5981, 0.3626, 0.3744], ["Mg", 0.9608, 0.7103, 0.5326], ["O", 0.9498, 0.333, 0.6572], ["O", 0.5724, 0.5729, 0.5165], ["O", 0.3404, 0.1023, 0.8553], ["O", 0.9972, 0.3194, 0.8896], ["Nb", 0.6081, 0.522, 0.3671], ["Nb", 0.7711, 0.0374, 0.8913], ["Nb", 0.467, 0.7093, 0.4989], ["O", 0.7575, 0.5851, 0.7679], ["Nb", 0.0532, 0.9082, 0.1398], ["O", 0.7043, 0.9268, 0.3466], ["O", 0.4066, 0.2698, 0.1255], ["O", 0.7659, 0.6606, 0.0121], ["O", 0.3221, 0.1204, 0.5541], ["Nb", 0.4423, 0.1159, 0.244], ["O", 0.0388, 0.069, 0.2159], ["Mg", 0.9315, 0.5248, 0.3842], ["Nb", 0.4666, 0.896, 0.0524], ["O", 0.965, 0.8716, 0.5875], ["O", 0.428, 0.4867, 0.2982], ["O", 0.4078, 0.5897, 0.083], ["O", 0.5917, 0.9933, 0.9251], ["Nb", 0.1508, 0.67, 0.7651], ["Mg", 0.8834, 0.1293, 0.1675], ["O", 0.2125, 0.8351, 0.7539], ["Nb", 0.3826, 0.6403, 0.2275], ["Nb", 0.5114, 0.0636, 0.8004], ["Mg", 0.317, 0.4998, 0.6224], ["O", 0.9984, 0.3713, 0.4267], ["O", 0.9965, 0.1361, 0.5616], ["O", 0.1236, 0.7159, 0.6004], ["Nb", 0.7864, 0.555, 0.1546], ["Nb", 0.9824, 0.3917, 0.0314], ["O", 0.591, 0.1752, 0.2319], ["Nb", 0.5444, 0.3624, 0.7972], ["O", 0.9445, 0.5194, 0.1962], ["O", 0.2025, 0.1923, 0.0308], ["O", 0.1528, 0.8493, 0.2443], ["Nb", 0.4348, 0.218, 0.5165], ["Mg", 0.1506, 0.391, 0.8443], ["O", 0.9175, 0.5505, 0.5599], ["O", 0.1269, 0.9511, 0.009], ["Mg", 0.5211, 0.3572, 0.2137], ["O", 0.8301, 0.8944, 0.9065], ["O", 0.897, 0.1139, 0.8021], ["O", 0.1608, 0.2591, 0.741], ["Mg", 0.5801, 0.9712, 0.4468], ["Mg", 0.907, 0.7502, 0.9511], ["Nb", 0.3543, 0.2342, 0.9789], ["Mg", 0.2838, 0.5367, 0.9876], ["Mg", 0.1841, 0.6619, 0.4347], ["Mg", 0.0652, 0.4595, 0.5744], ["O", 0.2782, 0.6482, 0.8627], ["O", 0.8725, 0.9468, 0.1631], ["O", 0.3103, 0.3749, 0.921], ["O", 0.6816, 0.3578, 0.7135], ["Mg", 0.2629, 0.1352, 0.7059], ["O", 0.336, 0.7429, 0.3991], ["O", 0.8285, 0.4479, 0.0267], ["Nb", 0.1152, 0.9017, 0.6184], ["O", 0.4386, 0.451, 0.7325], ["O", 0.7745, 0.2768, 0.518], ["O", 0.2259, 0.6123, 0.2409], ["O", 0.5892, 0.1357, 0.4909], ["Mg", 0.6842, 0.2174, 0.3702], ["O", 0.6223, 0.8606, 0.1064], ["O", 0.675, 0.0862, 0.7498], ["O", 0.497, 0.2118, 0.6873], ["O", 0.1938, 0.9248, 0.4872], ["Nb", 0.6631, 0.6108, 0.8879], ["O", 0.3754, 0.8668, 0.928], ["O", 0.7678, 0.5319, 0.3436], ["Nb", 0.0099, 0.1965, 0.7215], ["O", 0.3789, 0.3637, 0.5331], ["O", 0.209, 0.5043, 0.4865], ["O", 0.1251, 0.0377, 0.7258], ["O", 0.3948, 0.8112, 0.1679], ["O", 0.5445, 0.8364, 0.5331], ["O", 0.2648, 0.0775, 0.2455]]}, "structure_after_r2scan": {"lattice_angstrom": [[11.535, -0.022, 0.145], [-0.022, 11.485, -0.073], [0.145, -0.073, 11.617]], "sites_fractional": [["O", 0.4035, 0.2283, 0.3447], ["O", 0.6392, 0.4751, 0.1838], ["O", 0.5156, 0.2364, 0.9045], ["O", 0.4598, 0.945, 0.7201], ["O", 0.9968, 0.7526, 0.0962], ["Mg", 0.2802, 0.9143, 0.3414], ["O", 0.0192, 0.6711, 0.3804], ["O", 0.7962, 0.1158, 0.0213], ["O", 0.784, 0.7032, 0.2287], ["Nb", 0.7473, 0.8602, 0.2145], ["O", 0.5846, 0.4781, 0.9156], ["Mg", 0.2199, 0.9711, 0.8738], ["O", 0.4523, 0.9798, 0.337], ["O", 0.0131, 0.6865, 0.84], ["Mg", 0.0615, 0.6529, 0.217], ["O", 0.5393, 0.7438, 0.9024], ["Mg", 0.2856, 0.3971, 0.3811], ["Nb", 0.1613, 0.1785, 0.1869], ["Mg", 0.3893, 0.7812, 0.7836], ["Nb", 0.9218, 0.242, 0.4595], ["Mg", 0.6739, 0.2097, 0.6306], ["O", 0.5316, 0.6666, 0.3252], ["O", 0.9995, 0.263, 0.1282], ["Mg", 0.8124, 0.4742, 0.6696], ["O", 0.4426, 0.0289, 0.0826], ["O", 0.3749, 0.6775, 0.632], ["O", 0.1601, 0.5122, 0.7174], ["O", 0.1177, 0.4815, 0.0025], ["O", 0.8535, 0.1834, 0.324], ["O", 0.1845, 0.3012, 0.2804], ["O", 0.59, 0.3534, 0.3888], ["Mg", 0.9573, 0.7175, 0.5356], ["O", 0.9463, 0.3409, 0.6624], ["O", 0.5626, 0.5703, 0.5194], ["O", 0.3417, 0.1103, 0.8488], ["O", 0.0034, 0.3156, 0.8875], ["Nb", 0.6029, 0.5138, 0.3725], ["Nb", 0.7732, 0.0363, 0.8899], ["Nb", 0.4625, 0.7101, 0.4973], ["O", 0.7366, 0.6074, 0.7702], ["Nb", 0.0551, 0.9027, 0.1405], ["O", 0.7074, 0.9297, 0.3489], ["O", 0.4059, 0.2592, 0.124], ["O", 0.7649, 0.6524, 0.0152], ["O", 0.3366, 0.1087, 0.5513], ["Nb", 0.4498, 0.0996, 0.2326], ["O", 0.0445, 0.0661, 0.2197], ["Mg", 0.9277, 0.5269, 0.3894], ["Nb", 0.478, 0.873, 0.0278], ["O", 0.9594, 0.8789, 0.5954], ["O", 0.4268, 0.4787, 0.3051], ["O", 0.4074, 0.5633, 0.087], ["O", 0.5949, 0.9905, 0.9163], ["Nb", 0.1502, 0.6764, 0.7642], ["Mg", 0.8888, 0.1257, 0.1655], ["O", 0.2094, 0.8425, 0.7525], ["Nb", 0.385, 0.6305, 0.2264], ["Nb", 0.5151, 0.0663, 0.7971], ["Mg", 0.316, 0.501, 0.6203], ["O", 0.0001, 0.3763, 0.4292], ["O", 0.0004, 0.1424, 0.5614], ["O", 0.1201, 0.7214, 0.6003], ["Nb", 0.7859, 0.546, 0.1608], ["Nb", 0.9847, 0.3875, 0.0312], ["O", 0.595, 0.1728, 0.2314], ["Nb", 0.54, 0.3673, 0.7926], ["O", 0.9442, 0.5142, 0.1992], ["O", 0.205, 0.1873, 0.0255], ["O", 0.1598, 0.8458, 0.2388], ["Nb", 0.4383, 0.2168, 0.5048], ["Mg", 0.1553, 0.3942, 0.8405], ["O", 0.9143, 0.5573, 0.5647], ["O", 0.1166, 0.952, 0.0057], ["Mg", 0.5152, 0.3438, 0.223], ["O", 0.8297, 0.8911, 0.904], ["O", 0.8993, 0.1146, 0.8005], ["O", 0.1641, 0.2689, 0.7278], ["Mg", 0.5787, 0.9699, 0.4485], ["Mg", 0.9063, 0.7498, 0.9551], ["Nb", 0.357, 0.2373, 0.975], ["Mg", 0.2828, 0.5412, 0.9844], ["Mg", 0.1814, 0.6648, 0.4319], ["Mg", 0.0627, 0.4639, 0.5771], ["O", 0.2757, 0.6571, 0.8639], ["O", 0.8784, 0.9435, 0.1643], ["O", 0.3144, 0.3782, 0.9164], ["O", 0.6813, 0.3671, 0.7133], ["Mg", 0.2678, 0.1431, 0.6989], ["O", 0.3353, 0.7469, 0.3977], ["O", 0.8293, 0.4396, 0.0303], ["Nb", 0.1111, 0.9079, 0.6198], ["O", 0.4394, 0.4594, 0.7275], ["O", 0.7773, 0.2775, 0.5159], ["O", 0.2267, 0.6093, 0.2449], ["O", 0.5935, 0.134, 0.4922], ["Mg", 0.6882, 0.2135, 0.3695], ["O", 0.6332, 0.8718, 0.1088], ["O", 0.6786, 0.0924, 0.7488], ["O", 0.4992, 0.2188, 0.6865], ["O", 0.1854, 0.9307, 0.4851], ["Nb", 0.6526, 0.6236, 0.9003], ["O", 0.3608, 0.8836, 0.9247], ["O", 0.7647, 0.5216, 0.3479], ["Nb", 0.0103, 0.2046, 0.7218], ["O", 0.3681, 0.3565, 0.5357], ["O", 0.2085, 0.5088, 0.4869], ["O", 0.1275, 0.0455, 0.7271], ["O", 0.4114, 0.787, 0.1469], ["O", 0.5484, 0.8321, 0.5326], ["O", 0.2715, 0.0717, 0.2393]]}, "run_times": ["r²SCAN and HSE06 on the channel's crystal in our DFT code (8 atoms): 46 s on 16 vCPUs (Intel Xeon).", "melt and quench of the insulator on the channel with PET-MAD, 10 runs (243 atoms): 512 to 2,111 s each on 16 vCPUs (AMD EPYC, Intel Xeon).", "r²SCAN relaxation of the stack in our DFT code, 10 runs (243 atoms): 251 to 1,042 s each on 16 vCPUs (AMD EPYC, Intel Xeon).", "melt, quench and vibrations of the glass with PET-MAD, on its energy's gradient, 6 runs (110 atoms): 4,148 to 4,518 s each on 4 vCPUs (AMD EPYC).", "r²SCAN relaxation of the glass in our DFT code, 6 runs (110 atoms): 170 to 470 s each on 16 vCPUs (AMD EPYC, Intel Xeon).", "levels of the glass in our DFT code, once with HSE06 and twice with dielectric-dependent PBE0, 6 runs (110 atoms): 297 to 519 s each on 16 vCPUs (AMD EPYC)."]}